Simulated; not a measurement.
{"formula": "Ti2CrAu", "space_group": "P4/mmm", "property": "optical response and colour of a metal", "method": {"name": "r²SCAN", "program": "dft", "known_error": "In our tests on 21 metals, its reflectance near 633 nm missed the measured one by 4 percentage points in the median, but by 19 to 28 in copper, TiN and AuAl₂, and in an earlier test by 38 in VN."}, "notes": ["The spectrum is that of independent particles, without local fields or spin–orbit coupling. The free electrons' damping isn't calculated, but taken as 0.1 eV. The transitions between bands are smeared by 0.1 eV, and their lifetimes, which would smooth peaks and dips, are left out.", "A reflectance is a flat surface's at normal incidence, and the colour is that of its mirror reflection in daylight. They and ε are means over polarisations. The film is free-standing and has that mean ε, and the sunlight is AM1.5G. The sphere is far smaller than the wavelength, and a value for a range is a mean over photon energy. The dip is the lowest clear local minimum from 390 to 750 nm, and its place is only rough.", "r²SCAN puts the filled d bands of Au too high, so any transitions from them begin too low, in a true metal by some tenths of an eV. These are the figures of the magnetic order that is given, and can change much with that order. The plasma energy and colour can be far off if the moments are false.", "The lowest plasmon is taken as the first energy at which ε₁ rises through zero with an ε₂ under 2, or under 5 if that zero is sharp. The strongest peak of energy loss can lie far higher. Over 8 eV ε₁ often grazes zero, so the plasmon can be many eV wide, and another zero could have counted. Its energy hasn't been tested against measurement.", "The remaining notes are on the crystal's structure and ground state.", "r²SCAN puts the magnetic metals Cr, Fe and Co too low in energy beside many of their compounds, so one that has been made can seem unstable, most of all where that element is among its competing phases.", "r²SCAN can give a metal moments that are too large, or that the real one lacks, and can choose the wrong order."], "values": {"unscreened_plasma_energy_of_free_electrons_eV": 4.56, "least_unscreened_plasma_energy_over_polarisations_eV": 4.32, "polarisation_of_plasmon_and_onset": "none, as they are those of the mean ε", "lowest_plasmon_eV": 13.73, "interband_onset_eV": null, "reflectance_percent": {"450 nm": 54, "550 nm": 52, "633 nm": 50, "650 nm": 51}, "permittivity_at_633_nm": {"ε1": 6.4, "ε2": 21}, "dip_in_reflectance": {"wavelength_nm": 620, "reflectance_percent": 50}, "interband_ε2": {"0.5 eV": 52, "0.75 eV": 32, "1 eV": 24, "1.25 eV": 24, "1.5 eV": 22, "2 eV": 20, "3 eV": 21, "5 eV": 6.6}, "colour_CIELAB": {"L*": 77, "a*": -1, "b*": -2, "C*": 3}, "sunlight_absorbed_by_an_opaque_piece_percent": 43, "daylight_through_a_10_nm_film_percent": 19, "width_of_hyperbolic_range_eV": 0.0, "absorption_of_a_small_sphere_in_water_um2_per_um3": {"400 to 700 nm": 10, "700 to 1350 nm": 5.5}, "mean_interband_ε2_from_800_to_2500_nm": 29}, "structure": {"cell": {"a": 3.128, "c": 6.293}, "sites": [["Ti", "2g", 0, 0, 0.2238], ["Cr", "1c", 0.5, 0.5, 0], ["Au", "1d", 0.5, 0.5, 0.5]], "relaxed_in": "r²SCAN", "starting_structure": "a calculated one from the Alexandria database"}, "ground_state": {"method": "r²SCAN", "program": "dft", "energy_above_hull_meV_per_atom": 91, "magnetic_order": "ferrimagnetic"}, "notes_on_the_results": {"notes": ["The free electrons' plasma energy is 4.56 eV (4.7 across c and 4.3 along c). The mean ε₁ first rises through zero at 1.13 eV, but with an ε₂ of 25 that is too damped to count as a plasmon. The lowest zero that is sharp, or has little loss, is the plasmon at 13.73 eV.", "The mean ε₂ of the transitions between bands is already over 1 at 0.3 eV, the lowest energy that is looked at, so no onset is given. A clear window, in which it stays under 1 just above the plasmon, is looked for only where the plasmon lies under 5 eV.", "At 633 nm, depending on the polarisation, it reflects 51% across c and 49% along c, a contrast of 2 points.", "The absorption of a small sphere of it in water has no strong, clear peak between 0.5 and 5 eV, but rises to 78 μm² per μm³ by 5 eV. The sphere's plasmon needs ε₁ near −3.5 and a small ε₂.", "From 5.83 eV to 6.05 eV, ε₁ is negative for one polarisation and positive for another. But to count as hyperbolic it has to be larger in size than ε₂ in both, and no such range is 0.05 eV wide. Within that stretch it comes nearest at 5.96 eV, where ε is −1.6 + 7.6i across c and 0.53 + 6.0i along c."]}, "run_times": {"this_property": ["r²SCAN single point with independent-particle optics (4 atoms, 3,388 k-points, 847-point k-mesh for the optics, 65 bands, k·p interpolation between the k-points, spin-polarised): 48 s on 4 vCPUs (AMD EPYC)."]}}